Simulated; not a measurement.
{"film": "amorphous In–Mg oxide (In:Mg = 5:1)", "defect": "an oxygen vacancy", "series": "Oxygen vacancies in amorphous In–Mg oxide (In:Mg = 5:1), from site to site", "method": "Plane-wave PAW DFT in our DFT code, at the one k-point (¼, ¼, ¼) and at the film's own fixed lattice. r²SCAN found the structures, with the middle of a smooth cutoff at 330 eV in the searches and then at 540 eV. HSE06, DD-PBE0 and HISS are single points at those structures, at 510 eV. DD-PBE0 has 1/ε∞ = 0.254 of exact exchange, by the film's calculated ε∞, and HISS is a double range-separated hybrid. An even number of electrons was relaxed without spin, and then tested for a lower magnetic state in r²SCAN, but in the hybrids only at saddles with a narrow gap. \"HSE06, relaxed\" is no single point, but has each structure converged again in HSE06. At each charge DFT relaxed starting structures about the site, and for a full shell that stayed there a learned potential proposed more. The lowest form at the site was taken, which needn't be the lowest in the cell. Where hops were searched, it then settled, step by step, into any lower minimum that it reaches with its electrons kept, either over less than 0.2 eV or, if that minimum is no hop away, by a way no higher than its lowest hop. Values are for the settled form unless they say otherwise. A vacancy lies at that O site of the perfect film which is left over when all O are matched to those by the least movement, so it can move while trapped electrons stay on some of the same metals. An ionised one often settles at another site, and its main level then includes that move. Annealing, which wasn't done, would let an ionised one find lower sites and the glass close up further about it, and so raise its levels. Where no other start held two electrons, some moved metals or an O by 1 to 3 Å to make room for them, and how fast such a form arises is unknown. A formation energy has the Fermi level at the conduction edge, counts O from ½O₂ and H from ½H₂ at rest, and has Kumagai and Oba's correction for a charge's images. A level (q/q′) is the Fermi level at which those charges tie. Levels are counted from the same method's conduction edge in the perfect cell, with its atoms at rest, so a negative one is in the gap and a positive one in the band. That edge is at Γ, from a 2×2×2 mesh. Electrons that spread over more than a quarter of the atoms are the band's, and give no value. Atoms' shares and charges, lengths and harmonic wavenumbers are r²SCAN's. A free energy adds the ideal gas and three modes for each atom that comes or goes, and no other change in the film's vibrations or edges. To see whether the glass itself had relaxed, each full shell's form was undone, with any missing O put back in the best of up to 25 holes. A form one hop away wasn't, and may include such a gain. It's the end of one of the lowest few hops, and others may end lower. A metal counts as bonded to O and to H within 2.65 and 2.45 Å for In and 2.65 and 2.45 Å for Mg. A bond to O is broken or made if it passes that by 0.15 Å on both sides. Coordinates are in Å from the O, the vacant site, the H or the middle of two H.", "film's_making": "The film is modelled by 6 cubic and periodic cells of 145 atoms, with no surface and no hydrogen of their own. They're fully oxidised (In at +3, Mg at +2), so no cation dopes them, and they have no carriers. A learned potential cooled each from a melt, at 30 K/ps from 1,900 to 700 K, at no pressure. Its cations began mixed at random, and cells so small can't show whether they would separate. 2 more of this film's cells were dropped for beginning to crystallise. r²SCAN relaxed the cells to zero pressure, though a cube keeps a shear stress, mostly of 1 to 2 GPa, and aged them: it put a vacancy (neutral, and +2) or a proton at each O, or a hydride beside each metal atom, relaxed, undid that and relaxed again, and kept forms that were over 0.04 eV lower with no O–O or metal–metal bond. A wider search can still find lower ones. A sputtered or ALD film isn't made so, and its structure may differ.", "known_errors": "A random sample of defects was repeated, across some tens of amorphous oxides of In or Sn with various other cations. At the same structures, 34 r²SCAN levels differed in VASP by 0.03 eV, and 70 formation energies by 0.05 (root mean squares; 2 and 4% of the gap). From each method's conduction edge, 136 levels lay on average 0.53 eV higher in r²SCAN than in the RPA with G₀W₀'s edge, and 0.38 higher in HSE06 (20 and 14% of G₀W₀'s gap). DD-PBE0's and HISS's differed from the RPA's by 2 and 4% of it (root mean squares), though their gaps are 19 and 23% wider. None of those was a one-electron level, or that of a hydroxyl's own search. The following tests are of the same methods in amorphous In–Ga–Zn oxides, and not in this film. At 34 sites r²SCAN's search was repeated with twice the effort and another seed. Of their 60 forms, 49 kept their energy within 0.05 eV. Seven came out lower, by up to 0.4 eV (about 30% of r²SCAN's gap), and four higher, by up to 0.75. Forms in five compositions were relaxed again in cells eight times as large, in r²SCAN at the lower cutoff and with no new search. Some bare vacancies then gave their electrons to the band, and fell by 0.4 to 1.5 eV (30% of r²SCAN's gap or more), so the small cell can hold forms that a film wouldn't. They were all three neutral ones whose filled level lay within 0.3 eV of the conduction edge, three of 13 from there to 0.7, and seven of nine at +1 within 0.6, but none of 13 deeper forms. With electrons kept at the defect, 39 levels moved by 0.05 eV (root mean square; 4% of that gap), and 81 formation energies by 0.06, but 20 others, in which more than five atoms move over 0.5 Å, by 0.18 (15%). Where the ionised vacancy barely stays at its site, how far it settles depends on the search. ", "lab_check": "Nothing that this method gives for defects in this film has been checked against measurements. Against six measured amorphous oxides with Sn or Mg, HSE06's gaps were on average 31% too narrow, and HISS's and DD-PBE0's 12 and 15% off (root mean squares). What follows is of the same method in oxides of In, Ga and Zn alone. We found no measured thermodynamic level or formation energy of this defect in an amorphous film, so those and their trends with composition are unchecked. In crystalline ZnO, each method makes the vacancy deep, with no stable +1 charge, as is observed. Its filled level's depth there was 32% (1.0 eV) less than its absorption peak's energy in HSE06, which misses our bar of 0.8 eV, and 9 to 11% less in DD-PBE0 and HISS. With no bar set, 53 neutral vacancies' filled levels in amorphous InGaZnO₄ were compared with the mean optical depths of states in two sorts of transistor, which were put down to vacancies only by comparison with DFT. On average HSE06's were 17 and 31% too shallow, DD-PBE0's 36 and 13% too deep, and HISS's within 15%. HSE06's gap of amorphous InGaZnO₄ is 21% under measured ones, and DD-PBE0's and HISS's are 8 to 9% over.", "cell": {"atoms": "In50 Mg10 O85", "side_Å": 12.34, "film's_density_g/cm³": 6.47}, "site": "cell 4, site 144 (In4), an O that was chosen at random, apart from its cell's others", "that_O_in_the_perfect_film": {"its_metals_(and_how_many_O_each_has)": "In at 2.20 Å (6 O), In at 2.28 Å (6 O), In at 2.34 Å (6 O), In at 2.37 Å (7 O)", "Bader_charge_e": -1.33, "electron's_potential_energy_over_the_mean_at_O_eV": 0.32, "atoms_within_3.5_Å_xyz": "O 0.00 0.00 0.00; In 0.56 0.80 1.97; In -0.22 -2.09 0.88; In -2.30 0.41 0.10; In 0.64 1.95 -1.18; In -0.80 -1.05 -2.42; O -0.57 0.96 -2.64; O 2.64 0.65 -1.10; O -2.31 -1.55 0.99; O -1.73 2.35 -0.50; O -0.03 -1.11 2.76; O 0.52 2.74 1.11; O -1.79 1.06 2.16; O -0.90 -2.65 -1.10; In 2.66 -1.38 -0.67; O 2.62 0.32 1.64; O -2.76 -0.72 -1.66; O 1.61 -2.96 0.14; O 1.40 -1.86 -2.60"}, "cell's_gap_eV": {"r²SCAN": 1.35, "HSE06": 2.25, "DD-PBE0": 2.98, "HISS": 3.13, "HSE06, relaxed": 2.3}, "calculated_static_permittivity_in_the_correction": 14.6, "charges": [{"charge": "+2", "starting_structures": "29, of which 5 went to another place or bonding", "film's_change": {"furthest_move": "In by 0.49 Å", "bonds_broken": "1 In–O", "bonds_made": "1 In–O"}, "atoms_within_3.5_Å_xyz": "In 0.63 0.92 2.12; In -0.25 -2.26 0.98; In -2.57 0.50 0.12; O -0.48 0.88 -2.53; O -1.60 1.02 2.01; In 0.46 2.37 -1.36; O -2.23 -1.45 0.95; O -0.86 -2.50 -1.06; O 0.06 -1.06 2.66; O 2.63 0.51 -1.07; O 0.52 2.68 0.97; In -0.98 -1.09 -2.56; O -1.75 2.32 -0.54; O 2.60 0.38 1.70; In 2.75 -1.50 -0.71; O -2.82 -0.66 -1.65; O 1.60 -2.98 0.16", "formation_energy_eV": {"r²SCAN": 2.58, "HSE06": 2.47, "DD-PBE0": 3.12, "HISS": 3.37, "HSE06, relaxed": 2.53}, "of_which_the_images'_correction_in_r²SCAN_eV": 0.39, "to_add_for_a_free_energy_eV": {"for its O, against 0.2 bar of O₂": {"100 °C": -0.37, "250 °C": -0.51}}}, {"charge": "+1", "starting_structures": "1, of which 1 gave electrons to the conduction band", "no_form": "r²SCAN found none here, and the hybrids weren't tried."}, {"charge": "0", "starting_structures": "62, of which 57 gave electrons to the conduction band and 5 went to another place or bonding", "no_form": "r²SCAN found none here, and the hybrids weren't tried."}], "level_(+2/0)_from_the_conduction_edge_eV": "None was found: in r²SCAN no starting structure held further electrons at the defect while that stayed at its site, so there it's a shallow donor.", "note_on_the_runs": "A run of rough relaxations has up to four, with the time of all and the steps of the longest.", "run_times": ["rough r²SCAN relaxations of a search, in our DFT code, 28 runs (144 to 145 atoms): 85 to 687 s each on 4 vCPUs (AMD EPYC, Intel Xeon).", "relaxations with a learned potential, and not DFT (144 atoms): 6 s on one shared H100.", "r²SCAN relaxation and single point, in our DFT code, 2 runs (144 to 145 atoms): 165 to 187 s each on 8 vCPUs (AMD EPYC).", "single points in HSE06, DD-PBE0, HISS, with the search for lower states, in our DFT code (144 atoms): 620 s on 16 vCPUs (AMD EPYC).", "HSE06 relaxation and single point, in our DFT code (144 atoms): 962 s on 16 vCPUs (Intel Xeon).", "the molecule O₂ in each method, in our DFT code (2 atoms): 59 s on one H200.", "r²SCAN force constants by finite differences, in our DFT code (145 atoms): 188 s on 8 vCPUs (AMD EPYC).", "single points in HSE06, DD-PBE0, HISS, with the search for lower states, in our DFT code (145 atoms): 38 s on one H100.", "HSE06 relaxation and single point, in our DFT code (145 atoms): 28 s on one H100.", "single points in r²SCAN, HSE06, DD-PBE0, HISS, with the search for lower states, in our DFT code (145 atoms): 4,831 s on 32 vCPUs (Intel Xeon).", "single points in HSE06, with the search for lower states, in our DFT code (145 atoms): 760 s on 32 vCPUs (AMD EPYC)."]}